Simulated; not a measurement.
{"title": "Selective deposition: the packing of a layer of MeSH [methanethiol] on amorphous Al₂O₃ with 7.2 OH per nm²", "series": [{"series": "Selective deposition: a layer of MeSH [methanethiol] on each surface", "what_changes": "the surface"}, {"series": "Selective deposition: a layer of each inhibitor on amorphous Al₂O₃ with 7.2 OH per nm²", "what_changes": "the inhibitor"}], "layer": "a layer of CH₃S from MeSH, held by S–Al bonds, in place of some of the face's OH", "equation": "MeSH + OH* → CH₃S* + H₂O", "notation": "A star marks what is bound to the surface.", "method": {"slab": "The slab was cut from a glass that the learned potential PET-MAD-S 1.6 quenched from the melt, and that r²SCAN+rVV10 relaxed to zero stress. Its lower part is held, and carries three split water molecules. That potential placed the water, and annealed the slab, and r²SCAN+rVV10 then chose among several forms. For this record DFT relaxed all but the 52 held atoms of the slab's 111 (Al₃₆H₁₄O₆₁), in a periodic cell of 10.36 by 10.70 Å at 90° (1.11 nm²) that is 27.5 Å high.", "dft": "Plane-wave PAW DFT, with a cutoff of 540 eV (around which the plane waves fade out), the Γ point alone, Gaussian smearing of 0.01 eV and a dipole correction. Each gas is one molecule in a box, at the same cutoff. Structures were converged on r²SCAN+rVV10's own forces, nearly always to 0.04 eV/Å, and to 0.1 unless a doubt says otherwise, by our optimiser, in which a learned potential only chooses the next point. Each energy is then a single point with a search for lower electronic states, magnetic ones included. The values in HSE06-D3(BJ), optB88-vdW, rev-vdW-DF2 and ωB97M-V are such single points on r²SCAN+rVV10's structures, and not those methods' own minima or saddles.", "form": "Its form is the product of a first reaction on the clean face: condensation of its S–H with the face's O–H group.", "search": "Molecules were added one at a time, from 417 starts in all, which the potential PET-MAD (PET-MAD-S 1.6, learned from r²SCAN without spin), with D3(BJ) added, relaxed and ranked. In that search each took the lowest site that was left, and the earlier ones kept theirs, though DFT may have preferred other sites at each coverage. The best were also annealed from 450 K with a second learned potential. At each listed coverage DFT took a few steps from the best few of each search, and relaxed the lowest. A lower packing may exist."}, "known_errors": ["This method's transition states missed our check against measurements: r²SCAN+rVV10 put 18 of 19, mostly of small molecules on silicon and metals, lower against the gas than experiments do, and was off by 0.38 eV on average (76% of their mean size, or 3.7 decades in a rate at 250 °C), and rev-vdW-DF2 by 0.30 eV (59%). A second check judged r²SCAN+rVV10's mean errors by pass marks that we fixed beforehand. Its measurements are mostly of small molecules, and its desorptions mostly of weakly bound ones, near 200 K. The 55 free-energy barriers to desorption from metals were 22% off, mostly too high, which passes, but is no better than guessing one value for all (rev-vdW-DF2 was 30% off, mostly too low, and misses). Without Au and Ag r²SCAN+rVV10's error is 32%, which would miss. The 31 on bare oxides and graphite were 18% off, which passes (rev-vdW-DF2 was 29% off, and misses). The 20 prefactors of desorption were 1.5 decades off, mostly too high, which only just passes, but is no better than guessing one value for all. The 16 free-energy barriers to a first reaction on metals were 26% off, mostly too low, which misses (rev-vdW-DF2 was 26% off, mostly too low, and misses). The 14 free-energy barriers to a layer's decomposition on metals were 51% off, mostly too high, which misses, and is no better than guessing one value for all (rev-vdW-DF2 was 50% off, and misses). The worst was four times too high, in a perfect layer that left its fragments no free site, and 3 more layers gave no value. The 10 chances that a precursor reacts at a collision were 4.2 decades off, too high in 8, which misses, and is no better than guessing one value for all (rev-vdW-DF2 was 4.0 decades off, too high in 8, and misses). About half of those references are our estimates from the dose that saturates a face, whereas the calculation is for its best site. The 12 chances that H₂ or CH₄ reacts at a collision with a metal were 1.6 decades off, too high in 12, which passes (rev-vdW-DF2 was 1.0 decades off, too high in 10, and passes). The 43 full layers' densities were 27% off, which misses. On metals the outcome was right for 42 of 43 molecules that react on heating, and 18 of 27 that leave whole, which misses. Another 5 of its slowest cases hadn't ended. No rate was checked for a precursor of Mo, Ru or Hf, on a native oxide, or for any precursor on a layer.", "Of 30 random early layers that were searched again, twice as hard and from another seed, 28 (nine on conductors) were compared in r²SCAN+rVV10, as the other two had since been given another form. The full layer's count changed in 10 (36%), by one molecule in seven and by two in three, so its density is rough. At the same coverage the mean energy of adding moved by 0.05 eV on average (4% of its mean size), either way. The first molecule's moved by over 0.1 eV in five, and by 0.69 eV (32%) at most.", "This is one patch of 1.1 nm² of one glass, whose sites differ from each other and from other patches'.", "Every molecule takes one form, that of the first on the clean face, and counts only if it lies about as close to the face as that. Later reactions, such as further bonds to the face or cross-links, are left out, as are the barriers to adding each molecule. The cell holds a whole number of molecules, so the density comes in steps of 0.90 per nm². A real layer has disorder and gaps that so small a cell can't show.", "Energies are electronic ones, extrapolated to no smearing, with no zero-point, thermal or entropy terms and no spin–orbit coupling. They hold for this slab and coverage, and the slab's size wasn't varied for this case.", "These are calculated steps on ideal slabs, and no forecast of whether or where a film grows, even where the methods agree. A rule that we built on such steps called 22 of 50 published cases of selective deposition rightly (44%), where always saying “no selectivity” gets 25.", "The Al₂O₃ slab isn't in its lowest form. The values here count from the slab as it was prepared, unless they say otherwise."], "coverages": {"about": "An energy of adding is the equation's, for each molecule that was added since the row before, and is negative where that is favourable. Heights are those of each molecule's top atom above the clean face's four highest heavy atoms. The hidden share and the widest opening (a circle's diameter) are of the molecules' van der Waals spheres, seen from straight above. The spacing is the mean distance to the nearest molecule's foot. Charges are Bader's, for each molecule's largest fragment. All but the energies are r²SCAN+rVV10's.", "in_order": [{"molecules": 0, "per_nm2": 0.0, "protons_on_the_face": {"O–H": 8}, "dipole_e_Å": -0.24, "levels_from_the_vacuum_eV": {"highest_filled": -6.72, "lowest_empty": -2.13}}, {"molecules": 1, "per_nm2": 0.9, "energy_of_adding_eV": {"r²SCAN+rVV10": 0.22, "rev-vdW-DF2": 0.21, "optB88-vdW": 0.2, "HSE06-D3(BJ)": 0.06, "ωB97M-V": 0.2}, "bonds_to_the_face": {"S–Al": {"for_each_molecule": 1.0, "mean_Å": 2.21}}, "heights_Å": [2.0], "spacing_Å": 10.4, "hidden_share": 0.17, "widest_opening_Å": 9.4, "charge_e": -0.81, "protons_on_the_face": {"O–H": 7}, "dipole_e_Å": -0.38, "levels_from_the_vacuum_eV": {"highest_filled": -5.37, "lowest_empty": -2.35}}, {"molecules": 2, "per_nm2": 1.8, "bonds_to_the_face": {"S–Al": {"for_each_molecule": 1.0, "mean_Å": 2.29}}, "heights_Å": [2.0, 2.0], "spacing_Å": 5.5, "hidden_share": 0.33, "widest_opening_Å": 5.9, "charge_e": -0.77, "protons_on_the_face": {"O–H": 6}, "dipole_e_Å": -0.6, "levels_from_the_vacuum_eV": {"highest_filled": -5.56, "lowest_empty": -2.68}}, {"molecules": 3, "per_nm2": 2.7, "bonds_to_the_face": {"S–Al": {"for_each_molecule": 1.3, "mean_Å": 2.37}}, "heights_Å": [0.8, 1.9, 3.3], "spacing_Å": 4.7, "hidden_share": 0.47, "widest_opening_Å": 4.6, "charge_e": -0.79, "protons_on_the_face": {"O–H": 5}, "dipole_e_Å": -0.54, "levels_from_the_vacuum_eV": {"highest_filled": -5.53, "lowest_empty": -2.58}}, {"molecules": 4, "per_nm2": 3.6, "bonds_to_the_face": {"S–Al": {"for_each_molecule": 1.2, "mean_Å": 2.34}}, "heights_Å": [0.8, 1.9, 2.1, 3.3], "spacing_Å": 4.5, "hidden_share": 0.63, "widest_opening_Å": 3.1, "charge_e": -0.78, "protons_on_the_face": {"O–H": 4}, "dipole_e_Å": -0.65, "levels_from_the_vacuum_eV": {"highest_filled": -5.64, "lowest_empty": -2.74}}, {"molecules": 5, "per_nm2": 4.5, "is": "the full layer", "bonds_to_the_face": {"S–Al": {"for_each_molecule": 1.4, "mean_Å": 2.33}}, "heights_Å": [0.7, 1.2, 2.2, 3.1, 3.3], "spacing_Å": 3.7, "hidden_share": 0.74, "widest_opening_Å": 3.0, "charge_e": -0.78, "protons_on_the_face": {"O–H": 3}, "dipole_e_Å": -0.43, "levels_from_the_vacuum_eV": {"highest_filled": -5.34, "lowest_empty": -2.37}}, {"molecules": 6, "per_nm2": 5.4, "is": "one more than the full layer", "bonds_to_the_face": {"S–Al": {"for_each_molecule": 1.5, "mean_Å": 2.34}}, "heights_Å": [0.7, 1.2, 2.1, 2.2, 2.4, 2.4], "spacing_Å": 3.4, "hidden_share": 0.85, "widest_opening_Å": 1.6, "charge_e": -0.78, "protons_on_the_face": {"O–H": 2}, "dipole_e_Å": -0.48, "levels_from_the_vacuum_eV": {"highest_filled": -5.46, "lowest_empty": -2.45}}]}, "full_layer": {"criterion": "By our own criterion the layer is full once further molecules would each gain over 0.5 eV less than the first, on average. That is the least limit that we use.", "molecules": 5, "per_nm2": 4.5, "count_by_each_method_among_the_listed_coverages": {"r²SCAN+rVV10": 5, "rev-vdW-DF2": 6, "optB88-vdW": 6, "HSE06-D3(BJ)": 6, "ωB97M-V": 6}}, "values": [{"quantity": "the energy of adding the first molecule", "eV": {"r²SCAN+rVV10": 0.22, "rev-vdW-DF2": 0.21, "optB88-vdW": 0.2, "HSE06-D3(BJ)": 0.06, "ωB97M-V": 0.2}, "agreement": "The slab's 5 methods with dispersion agree on the sign, and span 0.16 eV, or 73% of r²SCAN+rVV10's value."}, {"quantity": "the mean energy of adding a molecule, up to the full layer", "eV": {"r²SCAN+rVV10": 0.28, "rev-vdW-DF2": 0.24, "optB88-vdW": 0.21, "HSE06-D3(BJ)": 0.09, "ωB97M-V": 0.25}, "agreement": "The slab's 5 methods with dispersion agree on the sign, and span 0.19 eV, or 68% of r²SCAN+rVV10's value."}], "structure": {"about": "The full layer as r²SCAN+rVV10 relaxed it, in Å, without the hydrogens on carbon. The vacuum lies along +z.", "cell_in_the_plane": [[10.36, 0.0], [-0.07, 10.7]], "molecules": ["C 9.87 1.99 19.02; S 10.83 2.70 17.63", "C 2.73 11.04 16.47; S 4.02 9.96 15.73", "C 8.32 5.36 18.99; S 6.83 4.78 18.08", "C 6.75 9.13 18.12; S 8.46 9.24 17.49", "C 11.55 7.06 17.24; S 11.28 8.22 15.85"], "atoms_of_the_face_that_they_are_bonded_to": "Al 2.94 8.21 14.77; Al 9.41 2.45 15.94; Al 5.60 0.44 14.00; Al 8.13 10.68 15.82; Al 9.70 6.91 14.44; Al 7.53 5.14 16.01"}, "notes_on_the_results": {"doubts": ["At 200 °C, with the inhibitor at 100 Pa and what it gives off at 0.1 Pa, this layer's free energy is about 0.8 eV a cell above that of the clean face, by r²SCAN+rVV10 and a lone molecule's thermal terms. So it would fill only with more of the inhibitor, or less of that gas."]}, "run_times": ["search for a layer's packing with the learned potential PET-MAD and D3(BJ), 8 runs (116 to 151 atoms): 240 to 627 s each on 32 vCPUs (AMD EPYC, Intel Xeon).", "r²SCAN+rVV10 relaxation, with the learned potential PET-MAD choosing the steps, 3 runs (111 to 123 atoms): 19 to 79 s each on 16 vCPUs (AMD EPYC, Intel Xeon).", "r²SCAN+rVV10 single point, with a search for lower electronic states, 9 runs (111 to 129 atoms): 41 to 289 s each on 16 vCPUs (AMD EPYC, Intel Xeon).", "anneals by molecular dynamics, and relaxations with a learned potential, and not DFT, 6 runs (114 to 129 atoms): 56 to 112 s each on one shared H100.", "r²SCAN+rVV10 start of a relaxation, with the learned potential PET-MAD choosing the steps, 30 runs (114 to 129 atoms): 30 to 199 s each on 16 vCPUs (AMD EPYC, Intel Xeon).", "r²SCAN+rVV10 relaxation of a molecule in the DFT code, with the learned potential PET-MAD choosing the steps, 2 runs (3 to 6 atoms): 15 to 18 s each on 8 vCPUs (AMD EPYC).", "r²SCAN+rVV10 single point of a molecule in the DFT code, with a search for lower electronic states, 2 runs (3 to 6 atoms): 16 to 22 s each on 8 vCPUs (AMD EPYC).", "search for a layer's weakest molecule with the learned potential PET-MAD and D3(BJ) (136 atoms): 121 s on 16 vCPUs (AMD EPYC).", "rev-vdW-DF2 single point, with a search for lower electronic states, 8 runs (111 to 129 atoms): 27 to 60 s each on 16 vCPUs (AMD EPYC, Intel Xeon).", "optB88-vdW single point, with a search for lower electronic states, 8 runs (111 to 129 atoms): 27 to 160 s each on 16 vCPUs (AMD EPYC, Intel Xeon).", "HSE06-D3(BJ) single point, with a search for lower electronic states (111 atoms): 15 s on one H200.", "ωB97M-V single point, with a search for lower electronic states (111 atoms): 19 s on one H200.", "HSE06-D3(BJ) single point, with a search for lower electronic states, 7 runs (114 to 129 atoms): 125 to 420 s each on 16 vCPUs (AMD EPYC, Intel Xeon).", "ωB97M-V single point, with a search for lower electronic states, 7 runs (114 to 129 atoms): 340 to 2,899 s each on 16 vCPUs (AMD EPYC, Intel Xeon).", "rev-vdW-DF2 single point of a molecule in the DFT code, with a search for lower electronic states, 2 runs (3 to 6 atoms): 9 to 13 s each on 8 vCPUs (AMD EPYC).", "optB88-vdW single point of a molecule in the DFT code, with a search for lower electronic states, 2 runs (3 to 6 atoms): 10 to 12 s each on 8 vCPUs (AMD EPYC).", "HSE06-D3(BJ) single point of a molecule in the DFT code, with a search for lower electronic states, 2 runs (3 to 6 atoms): 9 to 14 s each on 8 vCPUs (AMD EPYC).", "ωB97M-V single point of a molecule in the DFT code, with a search for lower electronic states, 2 runs (3 to 6 atoms): 30 to 38 s each on 8 vCPUs (AMD EPYC)."]}